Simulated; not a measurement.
{"formula": "La9ScSn2", "space_group": "P4/mmm", "property": "Bader charges", "method": {"name": "r²SCAN, with Bader's analysis of the density", "program": "our DFT code", "known_error": "In our tests on over 100 crystals, our DFT code's and VASP's mean charges of an element differed by 0.01 e in the median, and by about 0.3 e at most, in perchlorates, where our DFT code's match a calculation with all the electrons."}, "notes": ["Sites are numbered by element in the order of the structure's list, and are given only where an element's atoms differ by 0.05 e or more.", "A Bader charge is not an oxidation state: in a salt it's usually smaller, and in an alloy it also counts how the atoms share the space.", "Our own script averages the atoms' charges, and gives any maximum of the density on a bond between two like atoms of a non-metal or metalloid to those atoms.", "The values leave out spin–orbit coupling."], "caution": "Some of these results are doubtful; see the notes after them.", "values": {"mean_charges_e": null}, "structure": {"cell": {"a": 5.075, "c": 15.405}, "sites": [["La", "1a", 0, 0, 0], ["La", "2e", 0, 0.5, 0.5], ["La", "2g", 0, 0, 0.3331], ["La", "4i", 0, 0.5, 0.1707], ["Sc", "1c", 0.5, 0.5, 0], ["Sn", "2h", 0.5, 0.5, 0.3368]], "relaxed_in": "r²SCAN", "starting_structure": "a calculated one from the Alexandria database"}, "ground_state": {"method": "r²SCAN", "program": "our DFT code", "energy_above_hull_meV_per_atom": 44, "magnetic_order": "antiferromagnetic"}, "notes_on_the_results": {"notes": ["A run for this analysis departs from the ground state's: a moment differs by 0.32 μB. So one of the two isn't converged, or they are in different states. For that reason its figures, which follow, don't count as the crystal's values.", "Bader charges, in e, as each element's mean: La +0.41, Sc −0.09 and Sn −1.81.", "Where an element's atoms differ, their charges by site are: La1 +0.00, La2 +0.64, La3 +0.58 and La4 +0.32.", "The atoms' regions have mean volumes, in Å³, of: La 31.4, Sc 29.9 and Sn 42.2.", "The remaining notes are on the crystal's structure and ground state.", "DFT often gives a metal weak moments that the real one lacks, so this one's may not be real."]}, "run_times": {"this_property": ["Our DFT code, r²SCAN single point with Bader charges, 2 runs (24 atoms, 128 k-points, spin-polarised): 8.2 to 9.1 min each on 16 vCPUs (AMD EPYC)."]}}